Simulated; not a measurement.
{"formula": "Mn2CoSnC", "space_group": "C2/m", "property": "altermagnetism and spin splitting", "method": {"name": "r²SCAN", "program": "dft", "known_error": "Its classing of a given order agreed with a second analysis for all 137 antiferromagnets in our tests, so it is as sure as the calculated order and structure."}, "notes": ["The values leave out spin–orbit coupling.", "The remaining notes are on the crystal's structure and ground state.", "r²SCAN puts the magnetic metals Cr, Fe and Co too low in energy beside many of their compounds, so one that has been made can seem unstable, most of all where that element is among its competing phases. r²SCAN puts grey tin, the reference for Sn, about 0.1 eV per atom too far below white tin, the metal (against the real difference in Mehl et al., arXiv:2010.07168). So a metal's formation energy can be about 0.1 eV too high for each Sn atom, as our fit to measured intermetallics also finds, with a wide scatter. That changes its energy above the hull only where elemental Sn is a competing phase.", "r²SCAN can give a metal moments that are too large, or that the real one lacks, and can choose the wrong order."], "structure": {"cell": {"a": 5.746, "b": 5.669, "c": 3.95, "beta": 93.15}, "sites": [["Mn", "4e", 0.25, 0.25, 0], ["Co", "2c", 0, 0, 0.5], ["Sn", "2d", 0, 0.5, 0.5], ["C", "2a", 0, 0, 0]], "relaxed_in": "r²SCAN", "starting_structure": "a calculated one from the Alexandria database"}, "values": {"is_altermagnet": false, "largest_spin_moment_within_a_sphere_μB": 2.9}, "ground_state": {"method": "r²SCAN", "program": "dft", "energy_above_hull_meV_per_atom": 155, "magnetic_order": "antiferromagnetic"}, "notes_on_the_results": {"notes": ["In the calculated order, spins are parallel out to 2.83 Å, and opposed in all of the Mn–Mn pairs at 2.87 Å and in all of the Co–Mn pairs at 2.88 Å. The real crystal's pattern can be another.", "It isn't an altermagnet, since a translation takes one spin's atoms to the other's, which makes the two spins' bands the same at every k-point. None of the orders that were searched is one.", "The remaining notes are on the crystal's structure and ground state.", "The crystal's relaxation began in space group P4/mmm with 5 atoms in the primitive cell, and didn't keep that symmetry."]}}